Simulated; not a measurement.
{"series": "Wet etching by H₂O₂, as an oxidant, with 3 further water molecules: SiH₂(OH) bound to a substituted Si", "what_changes": "the group that leaves", "about": "These values are gathered from the members' own records, and the series may have further members that aren't given here. A pair of members is compared in the methods that have both. The methods disagree on it if two put it in opposite orders, each by more than any stated margin, and it's otherwise too close to tell if one is within that margin. Signs are counted likewise. A percentage is null where the mean size is within the margin. Agreement between methods doesn't show that they're right.", "quantities": [{"quantity": "the free-energy barrier at 25 °C, in kJ/mol, as the largest rise from the separate reactants, their complex or an intermediate", "methods_and_checks": ["Each cluster is a free molecule, whose name gives the bond that breaks after a dash, or as atoms 1 and 2 of its SMILES, and one step's rate isn't a film's etch rate. The functionals' values are def2-TZVPD single points by PySCF 2.15.1, in SMD water unless another continuum is named, on B3LYP-D4's structures, which a learned potential proposed, and with B3LYP-D4's vibrations. Any CCSD(T) is Psi4 1.11's DLPNO, with MP2's correction to the basis limit and ωB97M-V's solvation. The separate reactants are the cluster alone, and the etchant with its waters, each at 1 mol/L but for water, which is pure. Every method's barrier is along the path whose top is the lowest found by ωB97M-V, though it may start from a minimum beside that path, and every method's highest free energy is on that same path, which needn't be the lowest by the other methods. These calculations missed their check against measurements. ωB97M-V's barriers are 13 kJ/mol (17%) off on average for molecules in water, and order 49 of 53 clearly different pairs rightly, but its differences are about as far off as the measured ones are large. Against films' etch rates it's 27 kJ/mol (30%) off for Si, Ge and their compounds, and 44 (54%) too low for metals' oxides. It orders only 24 of 35 clear pairs of films rightly, and wrongly makes nitride faster than silica in dilute HF, and Ge slower than Si in H₂O₂.", "In our oxidations by peroxides, ωB97M-V is on average 14 kJ/mol (about 12% of the barrier) above CCSD(T) at 100 highest saddles whose O–O is over 1.7 Å, by up to 49, but on average level with it at 292 shorter ones. So a barrier with a long O–O is probably too high, and its choice between two mechanisms with unlike O–O lengths is unreliable.", "The products' complex is the lowest oxidised form that was found, which may lie further steps beyond the last saddle."], "members": [{"member": "SiH₂(OH)–SiH₃", "note": "Oxidation in several steps.", "ωB97M-V": 90.0, "PBE0-D3(BJ)": 74.0, "r²SCAN-D4": 58.1, "LC-ωPBE-D3(BJ)": 109.3, "CCSD(T)": 91.3, "ωB97M-V in C-PCM": 86.1}, {"member": "SiH₂(OH)–SiH₂OH", "note": "Oxidation in several steps.", "ωB97M-V": 88.5, "PBE0-D3(BJ)": 75.5, "LC-ωPBE-D3(BJ)": 110.7, "CCSD(T)": 96.9, "ωB97M-V in C-PCM": 87.9}, {"member": "SiH₂(OH)–Si(OH)₃", "note": "Oxidation in several steps.", "ωB97M-V": 86.3, "PBE0-D3(BJ)": 73.7, "r²SCAN-D4": 60.5, "LC-ωPBE-D3(BJ)": 102.7, "CCSD(T)": 94.0, "ωB97M-V in C-PCM": 86.0}, {"member": "SiH₂(OH)–SiH₂F", "note": "Oxidation in several steps.", "ωB97M-V": 68.0, "PBE0-D3(BJ)": 51.7, "r²SCAN-D4": 23.8, "LC-ωPBE-D3(BJ)": 83.5, "CCSD(T)": 72.0, "ωB97M-V in C-PCM": 72.1}, {"member": "SiH₂(OH)–SiF₃", "note": "Oxidation in several steps.", "ωB97M-V": 50.5, "PBE0-D3(BJ)": 36.3, "r²SCAN-D4": 17.3, "LC-ωPBE-D3(BJ)": 67.0, "CCSD(T)": 54.4, "ωB97M-V in C-PCM": 56.3}, {"member": "SiH₂(OH)–SiH₂CH₃", "note": "Oxidation in several steps.", "ωB97M-V": 114.0, "PBE0-D3(BJ)": 97.8, "r²SCAN-D4": 67.9, "LC-ωPBE-D3(BJ)": 133.1, "CCSD(T)": 114.8, "ωB97M-V in C-PCM": 113.6}, {"member": "SiH₂(OH)–SiH₂BH₃⁻", "note": "Oxidation in several steps.", "ωB97M-V": 124.4, "PBE0-D3(BJ)": 110.0, "r²SCAN-D4": 88.8, "LC-ωPBE-D3(BJ)": 146.0, "CCSD(T)": 120.8, "ωB97M-V in C-PCM": 122.5}, {"member": "SiH₂(OH)–SiH₂PH₂", "note": "Oxidation in several steps.", "ωB97M-V": 92.2, "PBE0-D3(BJ)": 79.5, "r²SCAN-D4": 67.8, "LC-ωPBE-D3(BJ)": 111.6, "CCSD(T)": 95.8, "ωB97M-V in C-PCM": 89.0}]}, {"quantity": "the path's highest free energy above the separate reactants at 25 °C, in kJ/mol", "methods_and_checks": ["Each cluster is a free molecule, whose name gives the bond that breaks after a dash, or as atoms 1 and 2 of its SMILES, and one step's rate isn't a film's etch rate. The functionals' values are def2-TZVPD single points by PySCF 2.15.1, in SMD water unless another continuum is named, on B3LYP-D4's structures, which a learned potential proposed, and with B3LYP-D4's vibrations. Any CCSD(T) is Psi4 1.11's DLPNO, with MP2's correction to the basis limit and ωB97M-V's solvation. The separate reactants are the cluster alone, and the etchant with its waters, each at 1 mol/L but for water, which is pure. Every method's barrier is along the path whose top is the lowest found by ωB97M-V, though it may start from a minimum beside that path, and every method's highest free energy is on that same path, which needn't be the lowest by the other methods. These calculations missed their check against measurements. ωB97M-V's barriers are 13 kJ/mol (17%) off on average for molecules in water, and order 49 of 53 clearly different pairs rightly, but its differences are about as far off as the measured ones are large. Against films' etch rates it's 27 kJ/mol (30%) off for Si, Ge and their compounds, and 44 (54%) too low for metals' oxides. It orders only 24 of 35 clear pairs of films rightly, and wrongly makes nitride faster than silica in dilute HF, and Ge slower than Si in H₂O₂.", "In our oxidations by peroxides, ωB97M-V is on average 14 kJ/mol (about 12% of the barrier) above CCSD(T) at 100 highest saddles whose O–O is over 1.7 Å, by up to 49, but on average level with it at 292 shorter ones. So a barrier with a long O–O is probably too high, and its choice between two mechanisms with unlike O–O lengths is unreliable.", "The products' complex is the lowest oxidised form that was found, which may lie further steps beyond the last saddle."], "members": [{"member": "SiH₂(OH)–SiH₃", "ωB97M-V": 90.0, "PBE0-D3(BJ)": 74.0, "r²SCAN-D4": 58.1, "LC-ωPBE-D3(BJ)": 109.3, "CCSD(T)": 91.3, "ωB97M-V in C-PCM": 86.1}, {"member": "SiH₂(OH)–SiH₂OH", "ωB97M-V": 88.5, "PBE0-D3(BJ)": 75.5, "LC-ωPBE-D3(BJ)": 110.7, "CCSD(T)": 96.9, "ωB97M-V in C-PCM": 87.9}, {"member": "SiH₂(OH)–Si(OH)₃", "ωB97M-V": 86.3, "PBE0-D3(BJ)": 73.7, "r²SCAN-D4": 60.5, "LC-ωPBE-D3(BJ)": 102.7, "CCSD(T)": 94.0, "ωB97M-V in C-PCM": 86.0}, {"member": "SiH₂(OH)–SiH₂F", "ωB97M-V": 68.0, "PBE0-D3(BJ)": 51.7, "r²SCAN-D4": 23.8, "LC-ωPBE-D3(BJ)": 83.5, "CCSD(T)": 72.0, "ωB97M-V in C-PCM": 72.1}, {"member": "SiH₂(OH)–SiF₃", "ωB97M-V": 50.5, "PBE0-D3(BJ)": 36.3, "r²SCAN-D4": 17.3, "LC-ωPBE-D3(BJ)": 67.0, "CCSD(T)": 54.4, "ωB97M-V in C-PCM": 56.3}, {"member": "SiH₂(OH)–SiH₂CH₃", "ωB97M-V": 114.0, "PBE0-D3(BJ)": 97.8, "r²SCAN-D4": 67.9, "LC-ωPBE-D3(BJ)": 133.1, "CCSD(T)": 114.8, "ωB97M-V in C-PCM": 113.6}, {"member": "SiH₂(OH)–SiH₂BH₃⁻", "ωB97M-V": 124.4, "PBE0-D3(BJ)": 110.0, "r²SCAN-D4": 88.8, "LC-ωPBE-D3(BJ)": 146.0, "CCSD(T)": 120.8, "ωB97M-V in C-PCM": 122.5}, {"member": "SiH₂(OH)–SiH₂PH₂", "ωB97M-V": 92.2, "PBE0-D3(BJ)": 79.5, "r²SCAN-D4": 67.8, "LC-ωPBE-D3(BJ)": 111.6, "CCSD(T)": 95.8, "ωB97M-V in C-PCM": 89.0}]}, {"quantity": "the free energy of the whole reaction with the neutral reagent, between separate molecules with no explicit water at 25 °C, in kJ/mol", "methods_and_checks": ["Each cluster is a free molecule, whose name gives the bond that breaks after a dash, or as atoms 1 and 2 of its SMILES, and one step's rate isn't a film's etch rate. The functionals' values are def2-TZVPD single points by PySCF 2.15.1, in SMD water unless another continuum is named, on B3LYP-D4's structures, which a learned potential proposed, and with B3LYP-D4's vibrations. Any CCSD(T) is Psi4 1.11's DLPNO, with MP2's correction to the basis limit and ωB97M-V's solvation. The separate reactants are the cluster alone, and the etchant with its waters, each at 1 mol/L but for water, which is pure.", "Against eight measured equilibria, ωB97M-V's net reactions are 28 kJ/mol (109%) too favourable for the four in which HF replaces a borate's OH, and 6 (47%) off on average for the rest."], "members": [{"member": "SiH₂(OH)–SiH₃", "ωB97M-V": -537.0, "PBE0-D3(BJ)": -510.4, "r²SCAN-D4": -525.4, "LC-ωPBE-D3(BJ)": -524.8, "CCSD(T)": -546.7, "ωB97M-V in C-PCM": -539.2}, {"member": "SiH₂(OH)–SiH₂OH", "ωB97M-V": -570.7, "PBE0-D3(BJ)": -543.8, "r²SCAN-D4": -560.0, "LC-ωPBE-D3(BJ)": -557.8, "CCSD(T)": -580.9, "ωB97M-V in C-PCM": -573.0}, {"member": "SiH₂(OH)–Si(OH)₃", "ωB97M-V": -582.5, "PBE0-D3(BJ)": -557.0, "r²SCAN-D4": -573.9, "LC-ωPBE-D3(BJ)": -570.2, "CCSD(T)": -593.4, "ωB97M-V in C-PCM": -584.8}, {"member": "SiH₂(OH)–SiH₂F", "ωB97M-V": -570.6, "PBE0-D3(BJ)": -544.5, "r²SCAN-D4": -560.9, "LC-ωPBE-D3(BJ)": -558.0, "CCSD(T)": -581.4, "ωB97M-V in C-PCM": -572.8}, {"member": "SiH₂(OH)–SiF₃", "ωB97M-V": -571.3, "PBE0-D3(BJ)": -547.7, "r²SCAN-D4": -565.0, "LC-ωPBE-D3(BJ)": -559.6, "CCSD(T)": -585.9, "ωB97M-V in C-PCM": -574.1}, {"member": "SiH₂(OH)–SiH₂CH₃", "ωB97M-V": -550.2, "PBE0-D3(BJ)": -522.7, "r²SCAN-D4": -538.4, "LC-ωPBE-D3(BJ)": -537.9, "CCSD(T)": -559.2, "ωB97M-V in C-PCM": -551.5}, {"member": "SiH₂(OH)–SiH₂BH₃⁻", "ωB97M-V": -533.8, "PBE0-D3(BJ)": -506.8, "r²SCAN-D4": -521.6, "LC-ωPBE-D3(BJ)": -522.5, "CCSD(T)": -542.2, "ωB97M-V in C-PCM": -536.7}, {"member": "SiH₂(OH)–SiH₂PH₂", "ωB97M-V": -535.8, "PBE0-D3(BJ)": -507.9, "r²SCAN-D4": -523.2, "LC-ωPBE-D3(BJ)": -524.0, "CCSD(T)": -544.5, "ωB97M-V in C-PCM": -538.6}], "agreement": {"margin": 4.0, "all methods": {"on_each_member's_sign": {"agree": 8, "disagree": 0}, "on_each_pair's_order": {"agree": 22, "disagree": 0, "too_close_to_tell": 6}}, "PBE0-D3(BJ) against ωB97M-V": {"on_each_member's_sign": {"agree": 8, "disagree": 0}, "on_each_pair's_order": {"agree": 22, "disagree": 0, "too_close_to_tell": 6}, "mean_difference": 26.4, "mean_absolute_difference_as_percent_of_the_mean_size": 4.7, "mean_absolute_difference_in_changes_between_members_as_percent_of_their_mean_size": 6.7}, "r²SCAN-D4 against ωB97M-V": {"on_each_member's_sign": {"agree": 8, "disagree": 0}, "on_each_pair's_order": {"agree": 22, "disagree": 0, "too_close_to_tell": 6}, "mean_difference": 10.4, "mean_absolute_difference_as_percent_of_the_mean_size": 1.9, "mean_absolute_difference_in_changes_between_members_as_percent_of_their_mean_size": 10.8}, "LC-ωPBE-D3(BJ) against ωB97M-V": {"on_each_member's_sign": {"agree": 8, "disagree": 0}, "on_each_pair's_order": {"agree": 22, "disagree": 0, "too_close_to_tell": 6}, "mean_difference": 12.1, "mean_absolute_difference_as_percent_of_the_mean_size": 2.2, "mean_absolute_difference_in_changes_between_members_as_percent_of_their_mean_size": 2.7}, "CCSD(T) against ωB97M-V": {"on_each_member's_sign": {"agree": 8, "disagree": 0}, "on_each_pair's_order": {"agree": 22, "disagree": 0, "too_close_to_tell": 6}, "mean_difference": -10.3, "mean_absolute_difference_as_percent_of_the_mean_size": 1.8, "mean_absolute_difference_in_changes_between_members_as_percent_of_their_mean_size": 9.4}, "ωB97M-V in C-PCM against ωB97M-V": {"on_each_member's_sign": {"agree": 8, "disagree": 0}, "on_each_pair's_order": {"agree": 22, "disagree": 0, "too_close_to_tell": 6}, "mean_difference": -2.35, "mean_absolute_difference_as_percent_of_the_mean_size": 0.4, "mean_absolute_difference_in_changes_between_members_as_percent_of_their_mean_size": 2.5}}}]}